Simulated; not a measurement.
{"formula": "La2Te2S", "space_group": "Ibam", "property": "Bader charges", "method": {"name": "r²SCAN+rVV10, with Bader's analysis of the density", "program": "our DFT code", "known_error": "In our tests on over 100 crystals, our DFT code's and VASP's mean charges of an element differed by 0.01 e in the median, and by about 0.3 e at most, in perchlorates, where our DFT code's match a calculation with all the electrons."}, "notes": ["A Bader charge is not an oxidation state: in a salt it's usually smaller, and in an alloy it also counts how the atoms share the space.", "Our own script averages the atoms' charges, and gives any maximum of the density on a bond between two like atoms of a non-metal or metalloid to those atoms.", "The values leave out spin–orbit coupling.", "The remaining notes are on the crystal's structure and ground state.", "Without spin–orbit coupling, a narrow gap in r²SCAN+rVV10 of a compound of Sb, Te, Hg or Tl can be too wide as well as too narrow.", "With spin–orbit coupling a gap in r²SCAN+rVV10 is usually too narrow, so it needn't be nearer the real one than the gap without."], "caution": "The crystal's structure or ground state is in some doubt; see the notes after the results.", "structure": {"cell": {"a": 8.091, "b": 12.441, "c": 6.613}, "sites": [["La", "8j", 0.233, 0.1064, 0], ["Te", "8j", 0.1383, 0.3564, 0], ["S", "4a", 0, 0, 0.25]], "relaxed_in": "r²SCAN+rVV10", "starting_structure": "a calculated one from the Alexandria database"}, "values": {"mean_charges_e": {"La": 1.82, "Te": -1.2, "S": -1.24}, "mean_basin_volumes_Å3": {"La": 23.1, "Te": 45.9, "S": 28.3}}, "ground_state": {"method": "r²SCAN+rVV10", "program": "our DFT code", "energy_above_hull_meV_per_atom": 70, "magnetic_order": "none"}, "notes_on_the_results": {"notes": ["The remaining notes are on the crystal's structure and ground state.", "Another structure of this formula, one from Alexandria in space group Cmc2_1, lies 30 meV per atom below the crystal."]}, "run_times": {"this_property": ["Our DFT code, r²SCAN+rVV10 single point with Bader charges (10 atoms, 135 k-points): 63 s on 4 vCPUs (Intel Xeon)."]}}